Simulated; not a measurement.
{"formula": "SrPtAuSn2", "space_group": "P4/nmm", "property": "Mössbauer parameters", "of": {"nucleus": "119Sn"}, "method": {"name": "r²SCAN", "program": "dft", "known_error": "In our tests its isomer shifts missed 27 measured ones by 0.12 mm/s on average, and its splittings were typically a quarter off, and too large for tin(II)."}, "notes": ["The parameters are for atoms at rest. Velocities are for the γ ray of 23.87 keV. The splitting has the sign of eQVzz, for the excited level's tabulated quadrupole moment Q of −132 mb (Stone, IAEA, INDC(NDS)-0833, 2021). A site's number counts its element's sites in the structure's order.", "The isomer shift is against CaSnO₃ or SnO₂, from the density at the nucleus by a straight line that is fitted to the measured shifts of 27 sites. How well it ranks similar crystals hasn't been tested.", "Spin–orbit coupling is left out, which can move the gradients at and beside Pt, Au and Sn. In our tests it moved some heavy elements' by next to nothing, and Bi's in Bi₂Se₃ by over half."], "values": {"sites": {"Sn1": {"isomer_shift_mm_per_s": 1.69, "quadrupole_splitting_mm_per_s": 0.54, "Vzz_1e21_V_per_m2": -6.52, "asymmetry": 0, "Vzz_axis": "along c"}, "Sn2": {"isomer_shift_mm_per_s": 1.87, "quadrupole_splitting_mm_per_s": 0.1, "Vzz_1e21_V_per_m2": -1.25, "asymmetry": 0, "Vzz_axis": "along c (towards a neighbouring Pt)"}}, "mean_isomer_shift_mm_per_s": 1.78}, "structure": {"origin_choice": 2, "cell": {"a": 4.723, "c": 10.766}, "sites": [["Sr", "2c", 0.25, 0.25, 0.2459], ["Pt", "2c", 0.25, 0.25, 0.6194], ["Au", "2a", 0.75, 0.25, 0], ["Sn", "2b", 0.75, 0.25, 0.5], ["Sn", "2c", 0.25, 0.25, 0.8633]], "relaxed_in": "r²SCAN", "starting_structure": "a guess, made by putting other elements into another crystal's structure, and relaxing or resizing it with learned potentials"}, "ground_state": {"method": "r²SCAN", "program": "dft", "energy_above_hull_meV_per_atom": 0, "magnetic_order": "none"}, "notes_on_the_results": {"notes": ["By Löwdin's projections, Sn1's valence shell holds 1.37 s and 2.72 p electrons, of which the p orbital along the axis of Vzz holds 1.00 electrons, and the two across it 0.86 each on average; Sn2's valence shell holds 1.46 s and 2.97 p electrons, of which the p orbital along the axis of Vzz holds 0.94 electrons, and the two across it 1.01 each on average. These counts move charge from anions to cations, so they compare only between sites with like neighbours, and to about 0.03 electron. In our tests an imbalance of under 0.2 electron followed the gradient poorly. In a few test crystals an s electron was worth about +3.6 mm/s of shift, and a p electron −0.4."]}, "run_times": {"this_property": ["r²SCAN single point with electric field gradients (10 atoms, 1,620 k-points): 16 s on 16 vCPUs (AMD EPYC).", "r²SCAN single point with electric field gradients (10 atoms, 768 k-points): 34 s on 4 vCPUs (AMD EPYC).", "r²SCAN single point (10 atoms, 384 k-points): 31 s on 4 vCPUs (AMD EPYC).", "Together these used 8.6 vCPU-minutes."]}}